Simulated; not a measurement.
{"formula": "NiSbO2Cl", "space_group": "P2_1/m", "property": "altermagnetism and spin splitting", "method": {"name": "r²SCAN+U+rVV10 (U = 2.4 eV on Ni)", "program": "dft", "known_error": "Its classing of a given order agreed with a second analysis for all 137 antiferromagnets in our tests, so it is as sure as the calculated order and structure."}, "notes": ["These values belong to the calculated collinear order, which may well not be the real one, and another order would have others.", "In the calculated order, spins are opposed in half of the Ni–Ni pairs at 2.88 Å and in all at 4.04 Å. The real crystal's pattern can be another.", "The values leave out spin–orbit coupling.", "The remaining notes are on the crystal's structure and ground state.", "In our tests on oxides of divalent Mn or Ni, the gap in r²SCAN with a U was mostly too narrow, by up to 1.8 eV.", "r²SCAN+U+rVV10 can choose the wrong magnetic order, or give one to a crystal that really has none."], "structure": {"cell": {"a": 5.42, "b": 4.043, "c": 7.142, "beta": 86.09}, "sites": [["Ni", "2e", 0.073, 0.25, 0.1289], ["Sb", "2e", 0.2193, 0.25, 0.6036], ["O", "2e", 0.0144, 0.25, 0.8505], ["O", "2e", 0.9421, 0.25, 0.4062], ["Cl", "2e", 0.4871, 0.25, 0.1779]], "relaxed_in": "r²SCAN+U+rVV10 (U = 2.4 eV on Ni)", "starting_structure": "a calculated one from the Alexandria database"}, "values": {"is_altermagnet": false, "largest_spin_moment_within_a_sphere_μB": 1.67}, "ground_state": {"method": "r²SCAN+U+rVV10", "program": "dft", "energy_above_hull_meV_per_atom": 77, "magnetic_order": "antiferromagnetic"}, "notes_on_the_results": {"notes": ["It isn't an altermagnet, since a translation takes one spin's atoms to the other's, which makes the two spins' bands the same at every k-point. None of the orders that were searched is one."]}}